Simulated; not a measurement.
{"formula": "PdAu3Bi4", "space_group": "Pmm2", "property": "Mössbauer parameters", "of": {"nucleus": "197Au"}, "method": {"name": "r²SCAN", "program": "dft", "known_error": "Those of linear gold(I) were 11 to 38% too small, and those of square-planar gold(III) up to 1.9 mm/s off, most of all where the measured one is near zero."}, "notes": ["Spin–orbit coupling is left out, which can move the gradients at and beside Au and Bi. In our tests it moved some heavy elements' by next to nothing, and Bi's in Bi₂Se₃ by over half.", "Where the asymmetry is near 1, the signs and Vzz's axis say little.", "The line was fitted to shifts from −1.47 to +2.45 mm/s, so one outside that range may be further off."], "caution": "Some of these results are doubtful; see the notes after them.", "values": {"sites": {"Au1": {"isomer_shift_mm_per_s": null, "quadrupole_splitting_mm_per_s": 0.93, "Vzz_1e21_V_per_m2": 8.61, "asymmetry": 0.38, "Vzz_axis": "along a"}, "Au2": {"isomer_shift_mm_per_s": null, "quadrupole_splitting_mm_per_s": 0.76, "Vzz_1e21_V_per_m2": 6.38, "asymmetry": 0.9, "Vzz_axis": "along a"}, "Au3": {"isomer_shift_mm_per_s": null, "quadrupole_splitting_mm_per_s": 0.75, "Vzz_1e21_V_per_m2": 7.04, "asymmetry": 0.0, "Vzz_axis": "along a"}}}, "structure": {"cell": {"a": 4.104, "b": 4.219, "c": 10.928}, "sites": [["Pd", "1a", 0, 0, 0], ["Au", "1b", 0, 0.5, 0.1771], ["Au", "1c", 0.5, 0, 0.491], ["Au", "1d", 0.5, 0.5, 0.6745], ["Bi", "1a", 0, 0, 0.7446], ["Bi", "1b", 0, 0.5, 0.4434], ["Bi", "1c", 0.5, 0, 0.2184], ["Bi", "1d", 0.5, 0.5, 0.9444]], "relaxed_in": "r²SCAN", "starting_structure": "a calculated one from the Alexandria database"}, "ground_state": {"method": "r²SCAN", "program": "dft", "energy_above_hull_meV_per_atom": 36, "magnetic_order": "none"}, "notes_on_the_results": {"notes": ["The parameters are for atoms at rest. Velocities are for the γ ray of 77.3 keV. The splitting has the sign of eQVzz, for the ground level's tabulated quadrupole moment Q of +547 mb (Stone, IAEA, INDC(NDS)-0833, 2021). A site's number counts its element's sites in the structure's order.", "At Au1 the isomer shift comes out as +2.68 mm/s.", "At Au1, a coarser mesh of k-points changes the quadrupole splitting by 0.05 mm/s.", "At Au2 the isomer shift comes out as +2.54 mm/s.", "At Au3 the isomer shift comes out as +2.34 mm/s.", "By Löwdin's projections in the DFT code, Au1's d orbitals hold 9.67 electrons, and dxy + dx²−y² − (dxz + dyz)/2 − dz² is 0.00, with z along the axis of Vzz; Au2's d orbitals hold 9.69 electrons, and dxy + dx²−y² − (dxz + dyz)/2 − dz² is 0.00, with z along the axis of Vzz; Au3's d orbitals hold 9.68 electrons, and dxy + dx²−y² − (dxz + dyz)/2 − dz² is −0.01, with z along the axis of Vzz. These counts move charge from anions to cations, so they compare only between sites with like neighbours, and to about 0.03 electron. A positive imbalance makes Vzz more positive, but uneven p orbitals, which aren't counted, often outweigh it.", "The isomer shift is against a source in Pt, from the density at the nucleus by a straight line that is fitted to the measured shifts of 12 sites. It misses those by nearly a fifth of their range, so the shift isn't given as a value."]}, "run_times": {"this_property": ["r²SCAN single point with electric field gradients (8 atoms, 2,100 k-points): 3.2 min on 4 vCPUs (Intel Xeon).", "r²SCAN single point with electric field gradients on a coarser k-mesh as a check (8 atoms, 968 k-points): 2.4 min on 4 vCPUs (Intel Xeon).", "r²SCAN single point (8 atoms, 432 k-points): 53 s on 4 vCPUs (AMD EPYC).", "Together these used 26 vCPU-minutes."]}}